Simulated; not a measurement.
{"formula": "YPSe2S2", "space_group": "P-1", "property": "electronic permittivity and Born charges", "method": {"name": "HSE06 perturbation theory, with the ions held, on the structure from r²SCAN+rVV10", "program": "dft", "known_error": "In our tests of HSE06 on 19 crystals without moments, the electronic permittivity was typically 2% from the measured one, and at worst 35% too low."}, "notes": ["The indices and the reflectance, at normal incidence, hold well below the gap and above the vibrations, and the polarisability is by Clausius and Mossotti's relation. A single permittivity is a mean over directions, and the single index and the reflectance follow from the mean electronic permittivity. The principal indices are listed lowest first, and the birefringence is their spread.", "Tensors have x along a and y in the plane of a and b, and a Born tensor is that of the atom at its site's listed position, with a row for each direction of the field. An element's sites are numbered in the structure's order.", "The structure's stability wasn't tested in HSE06.", "The remaining notes are on the crystal's structure and ground state.", "The gap in r²SCAN+rVV10 is typically 20 to 30% too narrow, by our tests."], "structure": {"cell": {"a": 6.489, "b": 6.548, "c": 7.028, "alpha": 88.51, "beta": 87.02, "gamma": 86.55}, "sites": [["Y", "2i", 0.2037, 0.2248, 0.0611], ["P", "2i", 0.2966, 0.7519, 0.7941], ["Se", "2i", 0.3724, 0.7629, 0.0995], ["Se", "2i", 0.4293, 0.2584, 0.393], ["S", "2i", 0.0972, 0.0034, 0.746], ["S", "2i", 0.1081, 0.5135, 0.7616]], "relaxed_in": "r²SCAN+rVV10", "starting_structure": "a calculated one from the Open Quantum Materials Database"}, "values": {"electronic_permittivity": 5.38, "refractive_index": 2.32, "principal_refractive_indices": [2.172, 2.335, 2.443], "birefringence": 0.271, "reflectance_below_the_gap": 0.158, "electronic_polarisability_Å3_per_formula_unit": 21.1, "electronic_permittivity_tensor": [[5.91, -0.02, -0.26], [-0.02, 5.44, 0.12], [-0.26, 0.12, 4.79]], "born_charges_e": [{"site": "Y", "mean": 3.36, "tensor": [[4.33, 0.06, -0.17], [-0.08, 3.55, 0.03], [0.14, 0.14, 2.18]]}, {"site": "P", "mean": 2.26, "tensor": [[3.03, 0.03, -0.22], [0.18, 2.22, 0.18], [-0.62, 0.12, 1.53]]}, {"site": "Se1", "mean": -1.38, "tensor": [[-1.89, 0.11, 0.11], [0.04, -1.45, -0.16], [0.15, -0.14, -0.81]]}, {"site": "Se2", "mean": -1.16, "tensor": [[-1.84, -0.07, -0.05], [-0.02, -0.5, -0.08], [0.1, -0.06, -1.15]]}, {"site": "S1", "mean": -1.49, "tensor": [[-1.78, 0.08, 0.13], [0.24, -1.79, -0.18], [0.07, -0.12, -0.91]]}, {"site": "S2", "mean": -1.58, "tensor": [[-1.85, -0.21, 0.22], [-0.36, -2.03, 0.21], [0.16, 0.07, -0.84]]}]}, "ground_state": {"method": "r²SCAN+rVV10", "program": "dft", "energy_above_hull_meV_per_atom": 5, "magnetic_order": "none"}, "notes_on_the_results": {"notes": ["Light that passes straight through the layers has indices of 2.331 and 2.428, which differ by 0.097."]}, "run_times": {"this_property": ["HSE06 single point (12 atoms, 16 k-points): 25 s on 16 vCPUs (Intel Xeon).", "HSE06 DFPT permittivity and Born charges with their ground state (12 atoms, 16 k-points, further k-points of its own for the field's response): 4.9 min on 16 vCPUs (Intel Xeon).", "Together these used 85 vCPU-minutes."]}}